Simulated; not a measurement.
{"formula": "SrZnF4", "space_group": "Cmc2_1", "property": "electronic permittivity and Born charges", "method": {"name": "HSE06 perturbation theory, with the ions held, on the structure from r²SCAN", "program": "dft", "known_error": "In our tests of HSE06 on 19 crystals without moments, the electronic permittivity was typically 2% from the measured one, and at worst 35% too low."}, "notes": ["The indices and the reflectance, at normal incidence, hold well below the gap and above the vibrations, and the polarisability is by Clausius and Mossotti's relation. A single permittivity is a mean over directions, and the single index and the reflectance follow from the mean electronic permittivity. The principal indices are listed lowest first, and the birefringence is their spread.", "Tensors have x along a and y in the plane of a and b, and a Born tensor is that of the atom at its site's listed position, with a row for each direction of the field. An element's sites are numbered in the structure's order.", "The structure's stability wasn't tested in HSE06.", "The remaining notes are on the crystal's structure and ground state.", "The gap of a halide in r²SCAN is typically 25 to 35% too narrow, by our tests."], "values": {"electronic_permittivity": 2.2, "refractive_index": 1.48, "principal_refractive_indices": [1.472, 1.485, 1.497], "birefringence": 0.025, "reflectance_below_the_gap": 0.038, "electronic_polarisability_Å3_per_formula_unit": 5.61, "electronic_permittivity_tensor": [[2.24, 0, 0], [0, 2.17, 0], [0, 0, 2.21]], "born_charges_e": [{"site": "Sr", "mean": 2.45, "tensor": [[2.61, 0, 0], [0, 2.29, 0.18], [0, 0.16, 2.46]]}, {"site": "Zn", "mean": 2.24, "tensor": [[2.26, 0, 0], [0, 2.22, 0], [0, -0.05, 2.24]]}, {"site": "F1", "mean": -1.17, "tensor": [[-1.67, 0, 0], [0, -0.82, -0.09], [0, -0.1, -1.0]]}, {"site": "F2", "mean": -1.2, "tensor": [[-1.13, 0, 0], [0, -1.3, -0.07], [0, -0.08, -1.16]]}, {"site": "F3", "mean": -1.17, "tensor": [[-1.13, 0, 0], [0, -1.04, -0.13], [0, -0.14, -1.33]]}, {"site": "F4", "mean": -1.16, "tensor": [[-0.95, 0, 0], [0, -1.33, -0.28], [0, -0.28, -1.21]]}]}, "measured": ["Measured on SrZnF4 (I41/a): refractive index 1.455 (at 589 nm, mean index of uniaxial crystal).", "Measured on SrZnF4 (I41/a): refractive index 1.455 (at 589 nm)."], "structure": {"cell": {"a": 4.013, "b": 14.542, "c": 5.621}, "sites": [["Sr", "4a", 0, 0.1598, 0], ["Zn", "4a", 0, 0.415, 0.0525], ["F", "4a", 0, 0.0856, 0.5807], ["F", "4a", 0, 0.2966, 0.2541], ["F", "4a", 0, 0.3338, 0.7694], ["F", "4a", 0, 0.4624, 0.4048]], "relaxed_in": "r²SCAN", "starting_structure": "a calculated one from the Alexandria database"}, "ground_state": {"method": "r²SCAN", "program": "dft", "energy_above_hull_meV_per_atom": 15, "magnetic_order": "none"}, "run_times": {"this_property": ["HSE06 single point (12 atoms, 20 k-points): 13 s on 16 vCPUs (Intel Xeon).", "HSE06 DFPT permittivity and Born charges with their ground state (12 atoms, 20 k-points, further k-points of its own for the field's response): 40 s on 16 vCPUs (Intel Xeon).", "Together these used 14 vCPU-minutes."]}}